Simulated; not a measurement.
{"formula": "Y5As4P", "space_group": "I4/m", "property": "orbital make-up of the electronic states", "method": {"name": "r²SCAN, with Löwdin's projections of the states", "program": "our DFT code", "known_error": "In our tests on 61 crystals, our DFT code and VASP agreed within 0.05 eV on a centre and 1 point on a share nine times in ten, but another choice of orbitals often changes a share by 10 to 60% of itself, and typically moves a centre by 0.1 eV, or by 0.3 for an early metal's d and 0.7 for a metal's p."}, "notes": ["Our DFT code projects the states on free atoms' orbitals, made orthogonal by Löwdin's method, and our own script averages over energy, so counts and shares are approximate.", "A shell's centre is the mean energy of the middle 80% of its filled states, over all its element's atoms, and its marks are the means around their 10% and 90% points. Its count includes its share of the bonds, so a formally empty shell has one too.", "Energies are from the Fermi level, and states are counted down to −17 eV. A shell may have gaps between its marks, so its centre is a mean and needn't be a level. Weight in a distant band can pull a mark far out, and the centre too.", "Densities of states are of both spins, and are converged to about 5%, except beside narrow peaks and in dips. Those at the Fermi level are averaged over about 0.1 eV, so beside a steep edge they take in its tail.", "The rest of the states lies in shells that aren't named, such as most elements' outer s, or in no orbital, as between the atoms. Most metals' empty p shells aren't projected on, so their neighbours' counts and shares take in part of that weight.", "The d shell of Y is wide enough to take in part of the neighbours' states, so its weight in the filled states and at the Fermi level can be too high."], "values": {"filled_shells": {"Y 4d": {"electrons_per_atom": 1.9, "centre_eV": null, "lower_mark_eV": null, "upper_mark_eV": -1.3}, "As 4s": {"electrons_per_atom": 1.5, "centre_eV": -10.33, "lower_mark_eV": -10.8, "upper_mark_eV": -9.8}, "As 4p": {"electrons_per_atom": 4.0, "centre_eV": -2.24, "lower_mark_eV": -3.6, "upper_mark_eV": -1.1}, "P 3p": {"electrons_per_atom": 4.0, "centre_eV": -2.32, "lower_mark_eV": -3.6, "upper_mark_eV": -1.3}}, "states_at_the_fermi_level_per_eV_per_atom": 0.075, "mean_states_per_eV_per_atom_in_ranges_from_the_fermi_level": {"−1.5 to 0 eV": 0.35, "−0.3 to 0 eV": 0.07, "0 to 0.3 eV": 0.077, "0 to 1.5 eV": 0.17}, "shares_at_the_fermi_level_percent": {"Y 4d": 52, "As 4p": 38, "P 3p": 8, "the rest": 2}, "states_at_the_fermi_level_per_eV_per_atom_of_its_element": {"Y 4d": 0.078, "As 4s": 0.0, "As 4p": 0.071, "P 3p": 0.06}}, "structure": {"cell": {"a": 9.164, "c": 5.798}, "sites": [["Y", "2a", 0, 0, 0], ["Y", "8h", 0.2037, 0.4013, 0], ["As", "8h", 0.0991, 0.7, 0], ["P", "2b", 0, 0, 0.5]], "relaxed_in": "r²SCAN", "starting_structure": "a calculated one from the Alexandria database"}, "ground_state": {"method": "r²SCAN", "program": "our DFT code", "energy_above_hull_meV_per_atom": 3, "magnetic_order": "none"}, "notes_on_the_results": {"notes": ["Part of Y 4d lies far down, among the s bands, which pull its lower mark down to −9.0 eV, and can pull its centre too, which comes out at −2.81 eV, so neither is given as a value.", "Within 1.5 eV of the Fermi level the density of states, per eV and atom and averaged over about 0.1 eV, is highest (0.92) at the lower end of that range. Within 1.5 eV of the Fermi level it is lowest (0.069) at −0.15 eV."]}, "run_times": {"this_property": ["Our DFT code, r²SCAN single point with density of states (10 atoms, 7×7×7 k-mesh, 14×14×14 k-mesh for the density of states): 37 s on 16 vCPUs (AMD EPYC)."]}}